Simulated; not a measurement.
{"formula": "Ba2Ag3In4Sn", "space_group": "P-4m2", "property": "Bader charges", "method": {"name": "r²SCAN, with Bader's analysis of the density", "program": "our DFT code", "known_error": "In our tests on over 100 crystals, our DFT code's and VASP's mean charges of an element differed by 0.01 e in the median, and by about 0.3 e at most, in perchlorates, where our DFT code's match a calculation with all the electrons."}, "notes": ["Sites are numbered by element in the order of the structure's list, and are given only where an element's atoms differ by 0.05 e or more.", "A Bader charge is not an oxidation state: in a salt it's usually smaller, and in an alloy it also counts how the atoms share the space.", "Our own script averages the atoms' charges, and gives any maximum of the density on a bond between two like atoms of a non-metal or metalloid to those atoms.", "Electrons between the atoms, as in an electride, count as an atom's unless the density has a maximum there.", "The values leave out spin–orbit coupling."], "structure": {"cell": {"a": 4.776, "c": 12.102}, "sites": [["Ba", "2g", 0, 0.5, 0.254], ["Ag", "1a", 0, 0, 0], ["Ag", "2g", 0, 0.5, 0.6295], ["In", "1c", 0.5, 0.5, 0.5], ["In", "1d", 0, 0, 0.5], ["In", "2g", 0, 0.5, 0.8596], ["Sn", "1b", 0.5, 0.5, 0]], "relaxed_in": "r²SCAN", "starting_structure": "a calculated one from the Alexandria database"}, "values": {"mean_charges_e": {"Ba": 1.27, "Ag": -0.62, "In": -0.07, "Sn": -0.38}, "charges_of_unlike_sites_e": {"Ag1": -0.46, "Ag2": -0.71, "In1": -0.01, "In2": 0.01, "In3": -0.14}, "mean_basin_volumes_Å3": {"Ba": 28.7, "Ag": 26.5, "In": 27.1, "Sn": 30.9}}, "ground_state": {"method": "r²SCAN", "program": "our DFT code", "energy_above_hull_meV_per_atom": 40, "magnetic_order": "none"}, "run_times": {"this_property": ["Our DFT code, r²SCAN single point with Bader charges (10 atoms, 324 k-points): 37 s on 4 vCPUs (AMD EPYC)."]}}